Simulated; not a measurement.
{"formula": "CsNaNp2Cl8", "space_group": "C2/m", "property": "refractive index and optical absorption", "method": {"name": "r²SCAN+rVV10 by independent particles, moved to HSE06's gap, without excitons, local fields, phonons or spin–orbit coupling", "program": "dft", "known_error": "We have no test on magnets, and in our tests on 54 other crystals with direct gaps over 1.2 eV, it missed the refractive index measured below the gap by 3% on average."}, "notes": ["Spin–orbit coupling, which is left out, splits a partly filled f shell, and may change the gap and this spectrum markedly.", "The onsets share the error of HSE06's gap. We have no test on such magnets, and in our tests on four magnetic dioxides of actinides HSE06 missed the measured gap by 0.3 eV on average.", "The remaining notes are on the crystal's structure and ground state.", "A partly filled 5f shell has several states in r²SCAN, and a calculation can end in one that is up to 0.1 eV per atom above the lowest, with another gap and another ranking of the magnetic orders.", "The ground state's moments on neptunium are the spins alone, without the orbital moments that spin–orbit coupling brings. The real moments on neptunium, and their order, may be quite different, or they may vanish.", "r²SCAN puts the filled 5f levels of neptunium too high and the empty ones too low, so the real gap may be much wider than r²SCAN's, as it was by 1.5 to 2 eV in our tests of three dioxides.", "r²SCAN+rVV10 can choose the wrong magnetic order, or give one to a crystal that really has none."], "caution": "Some of these results are doubtful; see the notes after them.", "structure": {"cell": {"a": 16.576, "b": 4.864, "c": 8.554, "beta": 99.22}, "sites": [["Cs", "2a", 0, 0, 0], ["Na", "2d", 0, 0.5, 0.5], ["Np", "4i", 0.2449, 0, 0.7504], ["Cl", "4i", 0.0819, 0, 0.6525], ["Cl", "4i", 0.228, 0, 0.393], ["Cl", "4i", 0.3122, 0, 0.0797], ["Cl", "4i", 0.411, 0, 0.7427]], "relaxed_in": "r²SCAN+rVV10", "starting_structure": "a calculated one from the Alexandria database"}, "values": {"refractive_index_at_long_wavelengths": 1.76, "electronic_permittivity": 3.11, "refractive_index_at_589_nm": 1.79, "birefringence_at_long_wavelengths": 0.008, "birefringence_at_589_nm": 0.009, "abbe_number": 38, "onset_of_direct_absorption_at_1_per_μm_eV": 3.81, "onset_above_band_gap_eV": 0.24, "onset_of_direct_absorption_at_10_per_μm_eV": 5.09, "direct_absorption_at_589_nm_per_μm": 0, "efficiency_of_an_ideal_solar_cell_0.5_μm_thick_by_direct_absorption_percent": 0.3}, "ground_state": {"method": "r²SCAN+rVV10", "program": "dft", "energy_above_hull_meV_per_atom": 64, "magnetic_order": "ferromagnetic", "kind_of_order_is_decided_in_this_method": false}, "notes_on_the_results": {"notes": ["Every transition is moved up by 1.86 eV, which makes the least direct gap 3.63 eV, as in HSE06. The band gap in HSE06 is 3.57 eV, and without phonons nothing is absorbed between the two.", "The transition across r²SCAN+rVV10's least direct gap, at Γ, is forbidden or nearly so: its Kane energy 2|p|²/m is under 0.01 eV. No transition at that point up to 3.0 eV higher has a mean Kane energy of 1 eV.", "Some polarisation reaches 1 per μm at 3.76 eV, and at 3.84 eV all of them do, a spread of 0.08 eV. The first polarisation lies at 4° from c and the last at 3° from a, 80° apart.", "Up to 11 eV, the mean ε₂, smoothed by 0.1 eV, has peaks of 0.26 at 4.1 eV and 0.93 at 5.3 eV.", "The shift exceeds the gap that it corrects, so the strength of the absorption near the edge is uncertain. Where that absorption is strong, the index is uncertain too, even at long wavelengths. In a magnet one shift for all transitions is crude, and those within an ion's own shell, which colour many such crystals, are missing. With Np, spin–orbit coupling could lower the edge by anything from almost nothing to about 1.2 eV, and no value from this spectrum is corrected for that. If p, d or f levels of Np form a band edge, spin–orbit coupling mixes them, which can brighten a weak or forbidden transition, though not one that parity forbids, and can shrink the spread between polarisations. r²SCAN+rVV10 misplaces the f levels of Np, so the transitions from or to them are unreliable.", "The remaining notes are on the crystal's structure and ground state.", "The crystal's relaxation moved far from the starting structure.", "The crystal's relaxation began in space group P-1 with 12 atoms in the primitive cell, and ended within 0.03 Å of the higher symmetry of space group C2/m.", "The magnetic order is undecided, since the lowest states are too close to rank with confidence.", "The gap depends on the order: in r²SCAN+rVV10 and on the same k-points, another state, with opposed spins and no net moment, has a gap that is 0.07 eV wider."]}, "run_times": {"this_property": ["HSE06 single point with band energies, 2 runs (12 atoms, 30 k-points, bands at 8 k-points, spin-polarised): 13 to 14 min each on 16 vCPUs (Intel Xeon).", "PBEsol+U single point, 2 runs (12 atoms, 12 k-points, spin-polarised): 18 s to 2.5 min each on 4 vCPUs (Intel Xeon).", "PBEsol+U search for the lowest filling of the orbitals (12 atoms, 12 k-points, spin-polarised, light settings): 75 s on 4 vCPUs (Intel Xeon).", "r²SCAN+rVV10 single point with independent-particle optics, 2 runs (12 atoms, 128 k-points, spin-polarised): 4.0 min (1 k-point for the optics, 47 empty bands) and 26 min (85 empty bands, k·p interpolation between the k-points) on 16 vCPUs.", "Together these used 15 vCPU-hours."]}}